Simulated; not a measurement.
{"formula": "W3Cr13", "space_group": "Amm2", "property": "band gap", "method": {"name": "HSE06, without phonons or spin–orbit coupling", "program": "dft", "known_error": "In our tests HSE06 closed several narrow gaps, of up to 0.3 eV, and an optical one of 0.75 eV. A zero can also be false where the real crystal has a lower symmetry."}, "notes": ["The remaining notes are on the crystal's structure and ground state.", "r²SCAN puts the magnetic metals Cr, Fe and Co too low in energy beside many of their compounds, so one that has been made can seem unstable, most of all where that element is among its competing phases.", "The magnetic orders were compared without spin–orbit coupling, which is strong on W, and can change which is lowest.", "r²SCAN can give a metal moments that are too large, or that the real one lacks, and can choose the wrong order."], "structure": {"cell": {"a": 5.997, "b": 8.449, "c": 8.464}, "sites": [["W", "2a", 0, 0, 0], ["W", "4c", 0.2513, 0, 0.2538], ["Cr", "2a", 0, 0, 0.5034], ["Cr", "2b", 0.5, 0, 0.0002], ["Cr", "2b", 0.5, 0, 0.5048], ["Cr", "4c", 0.2518, 0, 0.7505], ["Cr", "4d", 0, 0.2483, 0.7518], ["Cr", "4e", 0.5, 0.2487, 0.7523], ["Cr", "8f", 0.2514, 0.2489, 0.5025]], "relaxed_in": "r²SCAN", "starting_structure": "a calculated one from the Alexandria database"}, "values": {"band_gap_eV": 0.0}, "ground_state": {"method": "r²SCAN", "program": "dft", "energy_above_hull_meV_per_atom": 110, "band_gap_eV": 0.0, "band_gap_with_spin_orbit_eV": 0.0, "magnetic_order": "ferrimagnetic"}, "notes_on_the_results": {"notes": ["The valence and conduction bands overlap, by at least 0.17 eV.", "Neither spin has a gap at the Fermi level in HSE06."]}, "run_times": {"this_property": ["HSE06 single point with band energies (16 atoms, 108 k-points, bands at 5 k-points, spin-polarised): 2.9 min on 16 vCPUs (AMD EPYC).", "HSE06 single point (16 atoms, 108 k-points, spin-polarised): 85 s on 16 vCPUs (AMD EPYC).", "Together these used 69 vCPU-minutes."]}}